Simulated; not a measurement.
{"series": "H beside an impurity on one Si site of Si (at Si94) in a stack of Si₄O₅N₂ on Si(001), by the impurity", "what_changes": "the impurity", "about": "These values are gathered from the members' own records, and the series may have further members that aren't given here. A pair of members is compared in the methods that have both. The methods disagree on it if two put it in opposite orders, each by more than any stated margin, and it's otherwise too close to tell if one is within that margin. Signs are counted likewise. A percentage is null where the mean size is within the margin. Agreement between methods doesn't show that they're right.", "quantities": [{"quantity": "the binding energy against the free atoms or radicals, in eV, with the Fermi level at mid-gap in Si", "methods_and_checks": ["Plane-wave PAW DFT, with waves that fade out about a cutoff of 510 eV and end at 561, the one k-point (¼, ¼, ¼) and 0.01 eV of Gaussian smearing. The meta-GGA r²SCAN and the screened hybrid HSE06 each relaxed all the atoms, at a fixed lattice. The learned potential PET-MAD proposed the forms. Each defect is in its lowest held charge, and a group such as OH is whole unless a note says otherwise. A layer's band edges are calculated apart, in the same functional on a k-mesh, and lined up by the potential at its inner atoms. They are the bulk material's, and lack a thin layer's confinement, though a monolayer's are those of the lone sheet. A crystal's have r²SCAN's shift from spin–orbit coupling, which nothing else has, and a glass's lie in the tails of its bands. Against 10 measured activation energies of H₂'s reaction with dangling bonds and of the H's loss, with zero-point terms, HSE06 was 0.35 eV off on average (16% of their size). That missed our marks, but beat predicting no change between like cases. The others' mean misses were: HISS 0.36 eV (17%), r²SCAN 0.39 eV (18%). At the Si and Ge of a channel, its barriers counted from H₂ in the gas were on average 0.33 eV too low (21%), and its energies to free an H atom 0.48 eV too high (18%). Some of the measured barriers count from H₂ dissolved in the oxide, which could move that first error by 0.1 eV (6%) either way. Those are all in Si, SiGe, SiC or SiO₂, and no other material's, passivant's or step's energy was checked. r²SCAN's anharmonic X–H stretches were on average 2.6% from 12 measured ones, some of them on free surfaces. That failed our check, as it did no better between like cases than predicting no change. Against 10 measured levels of dangling bonds at Si and SiC under SiO₂, HSE06 was 0.58 eV off on average (28% of the gap). That failed our check, as it did no better between like cases than predicting no change. On Si its +1/0 levels were on average 0.31 eV too low (28%), and its 0/−1 levels 0.13 eV too high (12%). On SiC those of a C adatom over a second-layer C, which may not be the measured centre, were 2.01 eV too high (62%). Against 46 measured levels of main-group defects in bulk crystals, placed in the middle of such stacks' channels, HSE06 gave a value for 43, and was 0.13 eV off on average (7% of the gap). That missed our marks, but beat predicting no change between like cases. Against 24 measured levels of transition metals placed likewise, HSE06 was 0.18 eV off on average (13% of the gap). That passed our check. Against 9 measured levels in insulators, which are less surely assigned, HSE06 gave a value for 7, and was 0.54 eV off on average (8% of the insulator's calculated gap), mostly too low. That missed our marks, but beat predicting no change between like cases. Against 36 measured valence offsets at insulators, HSE06 was 0.73 eV off on average (36% of their size), mostly too low. That missed our marks, but beat predicting no change between like cases. HSE06's isotropic hyperfine couplings were a median of 22% from 9 measured ones. That missed our marks, but beat predicting no change between like cases."], "members": [{"member": "Au", "note": "At mid-gap HSE06 has the charge −1 when bare, and 0 with the passivant.", "HSE06": 2.41, "HISS": 2.58, "r²SCAN": 2.4}, {"member": "B", "note": "At mid-gap HSE06 has the charge −1 when bare, and 0 with the passivant.", "HSE06": 2.06, "HISS": 2.24, "r²SCAN": 2.1}, {"member": "C", "HSE06": 2.21, "HISS": 2.39, "r²SCAN": 2.3}, {"member": "In", "note": "At mid-gap HSE06 has the charge −1 when bare, and 0 with the passivant.", "HSE06": 2.16, "HISS": 2.28, "r²SCAN": 2.17}, {"member": "N", "HSE06": 3.19, "HISS": 3.28, "r²SCAN": 3.19}, {"member": "P", "note": "At mid-gap HSE06 has the charge +1 when bare, and 0 with the passivant.", "HSE06": 1.57, "HISS": 1.48, "r²SCAN": 1.77}, {"member": "Pt", "HSE06": 2.27, "HISS": 2.34, "r²SCAN": 2.29}, {"member": "S", "note": "At mid-gap HSE06 has the charge +1 when bare, and +1 with the passivant. Bare: In charge 0 the atoms ended in different forms in HSE06 and r²SCAN, so part of their difference is one of structure.", "HSE06": 2.95, "HISS": 3.07, "r²SCAN": 2.94}, {"member": "Ti", "note": "In HSE06's charge +1 the passivant isn't bonded to Ti237, as it is in the rest. A level between the two sorts moves the passivant, which may have a barrier. With the passivant: In HSE06 these atoms have left their sites in the clean stack, by up to 2.0 Å: in charge +1, Ti237. The energies and levels of such a charge include that rearrangement.", "HSE06": 2.13, "HISS": 2.38, "r²SCAN": 2.08}], "agreement": {"margin": 0.05, "all methods": {"on_each_member's_sign": {"agree": 9, "disagree": 0}, "on_each_pair's_order": {"agree": 29, "disagree": 1, "too_close_to_tell": 6}}, "HISS against HSE06": {"on_each_member's_sign": {"agree": 9, "disagree": 0}, "on_each_pair's_order": {"agree": 30, "disagree": 0, "too_close_to_tell": 6}, "mean_difference": 0.121, "mean_absolute_difference_as_percent_of_the_mean_size": 6.1, "mean_absolute_difference_in_changes_between_members_as_percent_of_their_mean_size": 19.6}, "r²SCAN against HSE06": {"on_each_member's_sign": {"agree": 9, "disagree": 0}, "on_each_pair's_order": {"agree": 32, "disagree": 0, "too_close_to_tell": 4}, "mean_difference": 0.0322, "mean_absolute_difference_as_percent_of_the_mean_size": 2.1, "mean_absolute_difference_in_changes_between_members_as_percent_of_their_mean_size": 14.5}}}, {"quantity": "the energy that passivation takes up, in eV, with atoms exchanged with their elements and the Fermi level at mid-gap in Si", "methods_and_checks": ["Plane-wave PAW DFT, with waves that fade out about a cutoff of 510 eV and end at 561, the one k-point (¼, ¼, ¼) and 0.01 eV of Gaussian smearing. The meta-GGA r²SCAN and the screened hybrid HSE06 each relaxed all the atoms, at a fixed lattice. The learned potential PET-MAD proposed the forms. Each defect is in its lowest held charge, and a group such as OH is whole unless a note says otherwise. A layer's band edges are calculated apart, in the same functional on a k-mesh, and lined up by the potential at its inner atoms. They are the bulk material's, and lack a thin layer's confinement, though a monolayer's are those of the lone sheet. A crystal's have r²SCAN's shift from spin–orbit coupling, which nothing else has, and a glass's lie in the tails of its bands. Against 10 measured activation energies of H₂'s reaction with dangling bonds and of the H's loss, with zero-point terms, HSE06 was 0.35 eV off on average (16% of their size). That missed our marks, but beat predicting no change between like cases. The others' mean misses were: HISS 0.36 eV (17%), r²SCAN 0.39 eV (18%). At the Si and Ge of a channel, its barriers counted from H₂ in the gas were on average 0.33 eV too low (21%), and its energies to free an H atom 0.48 eV too high (18%). Some of the measured barriers count from H₂ dissolved in the oxide, which could move that first error by 0.1 eV (6%) either way. Those are all in Si, SiGe, SiC or SiO₂, and no other material's, passivant's or step's energy was checked. r²SCAN's anharmonic X–H stretches were on average 2.6% from 12 measured ones, some of them on free surfaces. That failed our check, as it did no better between like cases than predicting no change. Against 10 measured levels of dangling bonds at Si and SiC under SiO₂, HSE06 was 0.58 eV off on average (28% of the gap). That failed our check, as it did no better between like cases than predicting no change. On Si its +1/0 levels were on average 0.31 eV too low (28%), and its 0/−1 levels 0.13 eV too high (12%). On SiC those of a C adatom over a second-layer C, which may not be the measured centre, were 2.01 eV too high (62%). Against 46 measured levels of main-group defects in bulk crystals, placed in the middle of such stacks' channels, HSE06 gave a value for 43, and was 0.13 eV off on average (7% of the gap). That missed our marks, but beat predicting no change between like cases. Against 24 measured levels of transition metals placed likewise, HSE06 was 0.18 eV off on average (13% of the gap). That passed our check. Against 9 measured levels in insulators, which are less surely assigned, HSE06 gave a value for 7, and was 0.54 eV off on average (8% of the insulator's calculated gap), mostly too low. That missed our marks, but beat predicting no change between like cases. Against 36 measured valence offsets at insulators, HSE06 was 0.73 eV off on average (36% of their size), mostly too low. That missed our marks, but beat predicting no change between like cases. HSE06's isotropic hyperfine couplings were a median of 22% from 9 measured ones. That missed our marks, but beat predicting no change between like cases."], "members": [{"member": "Au", "note": "At mid-gap HSE06 has the charge −1 when bare, and 0 with the passivant.", "HSE06": -0.15, "HISS": -0.32, "r²SCAN": -0.07}, {"member": "B", "note": "At mid-gap HSE06 has the charge −1 when bare, and 0 with the passivant.", "HSE06": 0.21, "HISS": 0.02, "r²SCAN": 0.24}, {"member": "C", "HSE06": 0.05, "HISS": -0.13, "r²SCAN": 0.03}, {"member": "In", "note": "At mid-gap HSE06 has the charge −1 when bare, and 0 with the passivant.", "HSE06": 0.1, "HISS": -0.01, "r²SCAN": 0.16}, {"member": "N", "HSE06": -0.92, "HISS": -1.01, "r²SCAN": -0.86}, {"member": "P", "note": "At mid-gap HSE06 has the charge +1 when bare, and 0 with the passivant.", "HSE06": 0.7, "HISS": 0.78, "r²SCAN": 0.57}, {"member": "Pt", "HSE06": -0.01, "HISS": -0.08, "r²SCAN": 0.04}, {"member": "S", "note": "At mid-gap HSE06 has the charge +1 when bare, and +1 with the passivant. Bare: In charge 0 the atoms ended in different forms in HSE06 and r²SCAN, so part of their difference is one of structure.", "HSE06": -0.68, "HISS": -0.81, "r²SCAN": -0.6}, {"member": "Ti", "note": "In HSE06's charge +1 the passivant isn't bonded to Ti237, as it is in the rest. A level between the two sorts moves the passivant, which may have a barrier. With the passivant: In HSE06 these atoms have left their sites in the clean stack, by up to 2.0 Å: in charge +1, Ti237. The energies and levels of such a charge include that rearrangement.", "HSE06": 0.13, "HISS": -0.12, "r²SCAN": 0.25}], "agreement": {"margin": 0.05, "all methods": {"on_each_member's_sign": {"agree": 4, "disagree": 1, "too_close_to_tell": 4}, "on_each_pair's_order": {"agree": 29, "disagree": 1, "too_close_to_tell": 6}}, "HISS against HSE06": {"on_each_member's_sign": {"agree": 4, "disagree": 1, "too_close_to_tell": 4}, "on_each_pair's_order": {"agree": 30, "disagree": 0, "too_close_to_tell": 6}, "mean_difference": -0.123, "mean_absolute_difference_as_percent_of_the_mean_size": 43.1, "mean_absolute_difference_in_changes_between_members_as_percent_of_their_mean_size": 19.6}, "r²SCAN against HSE06": {"on_each_member's_sign": {"agree": 7, "disagree": 0, "too_close_to_tell": 2}, "on_each_pair's_order": {"agree": 32, "disagree": 0, "too_close_to_tell": 4}, "mean_difference": 0.0367, "mean_absolute_difference_as_percent_of_the_mean_size": 21.4, "mean_absolute_difference_in_changes_between_members_as_percent_of_their_mean_size": 14.4}}}, {"quantity": "the level +1/0 with the passivant, in eV over the valence edge of Si", "methods_and_checks": ["Plane-wave PAW DFT, with waves that fade out about a cutoff of 510 eV and end at 561, the one k-point (¼, ¼, ¼) and 0.01 eV of Gaussian smearing. The meta-GGA r²SCAN and the screened hybrid HSE06 each relaxed all the atoms, at a fixed lattice. The learned potential PET-MAD proposed the forms. Each defect is in its lowest held charge, and a group such as OH is whole unless a note says otherwise. A layer's band edges are calculated apart, in the same functional on a k-mesh, and lined up by the potential at its inner atoms. They are the bulk material's, and lack a thin layer's confinement, though a monolayer's are those of the lone sheet. A crystal's have r²SCAN's shift from spin–orbit coupling, which nothing else has, and a glass's lie in the tails of its bands. Against 10 measured activation energies of H₂'s reaction with dangling bonds and of the H's loss, with zero-point terms, HSE06 was 0.35 eV off on average (16% of their size). That missed our marks, but beat predicting no change between like cases. The others' mean misses were: HISS 0.36 eV (17%), r²SCAN 0.39 eV (18%). At the Si and Ge of a channel, its barriers counted from H₂ in the gas were on average 0.33 eV too low (21%), and its energies to free an H atom 0.48 eV too high (18%). Some of the measured barriers count from H₂ dissolved in the oxide, which could move that first error by 0.1 eV (6%) either way. Those are all in Si, SiGe, SiC or SiO₂, and no other material's, passivant's or step's energy was checked. r²SCAN's anharmonic X–H stretches were on average 2.6% from 12 measured ones, some of them on free surfaces. That failed our check, as it did no better between like cases than predicting no change. Against 10 measured levels of dangling bonds at Si and SiC under SiO₂, HSE06 was 0.58 eV off on average (28% of the gap). That failed our check, as it did no better between like cases than predicting no change. On Si its +1/0 levels were on average 0.31 eV too low (28%), and its 0/−1 levels 0.13 eV too high (12%). On SiC those of a C adatom over a second-layer C, which may not be the measured centre, were 2.01 eV too high (62%). Against 46 measured levels of main-group defects in bulk crystals, placed in the middle of such stacks' channels, HSE06 gave a value for 43, and was 0.13 eV off on average (7% of the gap). That missed our marks, but beat predicting no change between like cases. Against 24 measured levels of transition metals placed likewise, HSE06 was 0.18 eV off on average (13% of the gap). That passed our check. Against 9 measured levels in insulators, which are less surely assigned, HSE06 gave a value for 7, and was 0.54 eV off on average (8% of the insulator's calculated gap), mostly too low. That missed our marks, but beat predicting no change between like cases. Against 36 measured valence offsets at insulators, HSE06 was 0.73 eV off on average (36% of their size), mostly too low. That missed our marks, but beat predicting no change between like cases. HSE06's isotropic hyperfine couplings were a median of 22% from 9 measured ones. That missed our marks, but beat predicting no change between like cases."], "members": [{"member": "Au", "HSE06": 0.02, "HISS": 0.13, "TASK": -0.22, "r²SCAN": -0.09}, {"member": "C", "HSE06": 0.24, "HISS": 0.34, "TASK": -0.02, "r²SCAN": -0.03}, {"member": "P", "note": "In HSE06 these two charges are never the lowest together.", "HSE06": -0.06, "HISS": 0.17, "TASK": -0.44, "r²SCAN": -0.29}, {"member": "Pt", "HSE06": 0.24, "HISS": 0.36, "TASK": 0.04, "r²SCAN": 0.08}, {"member": "S", "note": "Bare: In charge 0 the atoms ended in different forms in HSE06 and r²SCAN, so part of their difference is one of structure.", "HSE06": 1.07, "HISS": 1.33, "TASK": 0.86, "r²SCAN": 0.76}, {"member": "Ti", "note": "In HSE06's charge +1 the passivant isn't bonded to Ti237, as it is in the rest. A level between the two sorts moves the passivant, which may have a barrier. With the passivant: In HSE06 these atoms have left their sites in the clean stack, by up to 2.0 Å: in charge +1, Ti237. The energies and levels of such a charge include that rearrangement.", "HSE06": 0.14, "HISS": -0.05, "TASK": -0.02, "r²SCAN": 0.05}], "agreement": {"margin": 0.05, "HISS against HSE06": {"on_each_member's_sign": {"agree": 3, "disagree": 1, "too_close_to_tell": 2}, "on_each_pair's_order": {"agree": 11, "disagree": 2, "too_close_to_tell": 2}, "mean_difference": 0.105, "mean_absolute_difference_as_percent_of_the_mean_size": 57.1, "mean_absolute_difference_in_changes_between_members_as_percent_of_their_mean_size": 41.3}, "TASK against HSE06": {"on_each_member's_sign": {"agree": 2, "disagree": 0, "too_close_to_tell": 4}, "on_each_pair's_order": {"agree": 13, "disagree": 0, "too_close_to_tell": 2}, "mean_difference": -0.242, "mean_absolute_difference_as_percent_of_the_mean_size": 81.9, "mean_absolute_difference_in_changes_between_members_as_percent_of_their_mean_size": 20.4}, "r²SCAN against HSE06": {"on_each_member's_sign": {"agree": 3, "disagree": 0, "too_close_to_tell": 3}, "on_each_pair's_order": {"agree": 12, "disagree": 1, "too_close_to_tell": 2}, "mean_difference": -0.195, "mean_absolute_difference_as_percent_of_the_mean_size": 66.1, "mean_absolute_difference_in_changes_between_members_as_percent_of_their_mean_size": 25.7}}}, {"quantity": "the level 0/−1 with the passivant, in eV over the valence edge of Si", "methods_and_checks": ["Plane-wave PAW DFT, with waves that fade out about a cutoff of 510 eV and end at 561, the one k-point (¼, ¼, ¼) and 0.01 eV of Gaussian smearing. The meta-GGA r²SCAN and the screened hybrid HSE06 each relaxed all the atoms, at a fixed lattice. The learned potential PET-MAD proposed the forms. Each defect is in its lowest held charge, and a group such as OH is whole unless a note says otherwise. A layer's band edges are calculated apart, in the same functional on a k-mesh, and lined up by the potential at its inner atoms. They are the bulk material's, and lack a thin layer's confinement, though a monolayer's are those of the lone sheet. A crystal's have r²SCAN's shift from spin–orbit coupling, which nothing else has, and a glass's lie in the tails of its bands. Against 10 measured activation energies of H₂'s reaction with dangling bonds and of the H's loss, with zero-point terms, HSE06 was 0.35 eV off on average (16% of their size). That missed our marks, but beat predicting no change between like cases. The others' mean misses were: HISS 0.36 eV (17%), r²SCAN 0.39 eV (18%). At the Si and Ge of a channel, its barriers counted from H₂ in the gas were on average 0.33 eV too low (21%), and its energies to free an H atom 0.48 eV too high (18%). Some of the measured barriers count from H₂ dissolved in the oxide, which could move that first error by 0.1 eV (6%) either way. Those are all in Si, SiGe, SiC or SiO₂, and no other material's, passivant's or step's energy was checked. r²SCAN's anharmonic X–H stretches were on average 2.6% from 12 measured ones, some of them on free surfaces. That failed our check, as it did no better between like cases than predicting no change. Against 10 measured levels of dangling bonds at Si and SiC under SiO₂, HSE06 was 0.58 eV off on average (28% of the gap). That failed our check, as it did no better between like cases than predicting no change. On Si its +1/0 levels were on average 0.31 eV too low (28%), and its 0/−1 levels 0.13 eV too high (12%). On SiC those of a C adatom over a second-layer C, which may not be the measured centre, were 2.01 eV too high (62%). Against 46 measured levels of main-group defects in bulk crystals, placed in the middle of such stacks' channels, HSE06 gave a value for 43, and was 0.13 eV off on average (7% of the gap). That missed our marks, but beat predicting no change between like cases. Against 24 measured levels of transition metals placed likewise, HSE06 was 0.18 eV off on average (13% of the gap). That passed our check. Against 9 measured levels in insulators, which are less surely assigned, HSE06 gave a value for 7, and was 0.54 eV off on average (8% of the insulator's calculated gap), mostly too low. That missed our marks, but beat predicting no change between like cases. Against 36 measured valence offsets at insulators, HSE06 was 0.73 eV off on average (36% of their size), mostly too low. That missed our marks, but beat predicting no change between like cases. HSE06's isotropic hyperfine couplings were a median of 22% from 9 measured ones. That missed our marks, but beat predicting no change between like cases."], "members": [{"member": "Au", "HSE06": 0.73, "HISS": 0.89, "TASK": 0.59, "r²SCAN": 0.53}, {"member": "B", "HSE06": 1.41, "HISS": 1.72, "TASK": 1.21, "r²SCAN": 1.07}, {"member": "C", "HSE06": 1.09, "HISS": 1.4, "TASK": 0.92, "r²SCAN": 0.84}, {"member": "Pt", "HSE06": 0.57, "HISS": 0.76, "TASK": 0.41, "r²SCAN": 0.41}, {"member": "S", "note": "Bare: In charge 0 the atoms ended in different forms in HSE06 and r²SCAN, so part of their difference is one of structure.", "HSE06": 1.44, "HISS": 1.79, "TASK": 1.28}, {"member": "Ti", "note": "In HSE06's charge +1 the passivant isn't bonded to Ti237, as it is in the rest. A level between the two sorts moves the passivant, which may have a barrier. With the passivant: In HSE06 these atoms have left their sites in the clean stack, by up to 2.0 Å: in charge +1, Ti237. The energies and levels of such a charge include that rearrangement.", "HSE06": 0.93, "HISS": 1.32, "TASK": 0.73, "r²SCAN": 0.64}], "agreement": {"margin": 0.05, "HISS against HSE06": {"on_each_member's_sign": {"agree": 6, "disagree": 0}, "on_each_pair's_order": {"agree": 14, "disagree": 0, "too_close_to_tell": 1}, "mean_difference": 0.285, "mean_absolute_difference_as_percent_of_the_mean_size": 27.7, "mean_absolute_difference_in_changes_between_members_as_percent_of_their_mean_size": 24.9}, "TASK against HSE06": {"on_each_member's_sign": {"agree": 6, "disagree": 0}, "on_each_pair's_order": {"agree": 14, "disagree": 0, "too_close_to_tell": 1}, "mean_difference": -0.172, "mean_absolute_difference_as_percent_of_the_mean_size": 16.7, "mean_absolute_difference_in_changes_between_members_as_percent_of_their_mean_size": 6.6}, "r²SCAN against HSE06": {"on_each_member's_sign": {"agree": 5, "disagree": 0}, "on_each_pair's_order": {"agree": 10, "disagree": 0}, "mean_difference": -0.248, "mean_absolute_difference_as_percent_of_the_mean_size": 26.2, "mean_absolute_difference_in_changes_between_members_as_percent_of_their_mean_size": 22.1}}}, {"quantity": "the level −1/−2 with the passivant, in eV over the valence edge of Si", "methods_and_checks": ["Plane-wave PAW DFT, with waves that fade out about a cutoff of 510 eV and end at 561, the one k-point (¼, ¼, ¼) and 0.01 eV of Gaussian smearing. The meta-GGA r²SCAN and the screened hybrid HSE06 each relaxed all the atoms, at a fixed lattice. The learned potential PET-MAD proposed the forms. Each defect is in its lowest held charge, and a group such as OH is whole unless a note says otherwise. A layer's band edges are calculated apart, in the same functional on a k-mesh, and lined up by the potential at its inner atoms. They are the bulk material's, and lack a thin layer's confinement, though a monolayer's are those of the lone sheet. A crystal's have r²SCAN's shift from spin–orbit coupling, which nothing else has, and a glass's lie in the tails of its bands. Against 10 measured activation energies of H₂'s reaction with dangling bonds and of the H's loss, with zero-point terms, HSE06 was 0.35 eV off on average (16% of their size). That missed our marks, but beat predicting no change between like cases. The others' mean misses were: HISS 0.36 eV (17%), r²SCAN 0.39 eV (18%). At the Si and Ge of a channel, its barriers counted from H₂ in the gas were on average 0.33 eV too low (21%), and its energies to free an H atom 0.48 eV too high (18%). Some of the measured barriers count from H₂ dissolved in the oxide, which could move that first error by 0.1 eV (6%) either way. Those are all in Si, SiGe, SiC or SiO₂, and no other material's, passivant's or step's energy was checked. r²SCAN's anharmonic X–H stretches were on average 2.6% from 12 measured ones, some of them on free surfaces. That failed our check, as it did no better between like cases than predicting no change. Against 10 measured levels of dangling bonds at Si and SiC under SiO₂, HSE06 was 0.58 eV off on average (28% of the gap). That failed our check, as it did no better between like cases than predicting no change. On Si its +1/0 levels were on average 0.31 eV too low (28%), and its 0/−1 levels 0.13 eV too high (12%). On SiC those of a C adatom over a second-layer C, which may not be the measured centre, were 2.01 eV too high (62%). Against 46 measured levels of main-group defects in bulk crystals, placed in the middle of such stacks' channels, HSE06 gave a value for 43, and was 0.13 eV off on average (7% of the gap). That missed our marks, but beat predicting no change between like cases. Against 24 measured levels of transition metals placed likewise, HSE06 was 0.18 eV off on average (13% of the gap). That passed our check. Against 9 measured levels in insulators, which are less surely assigned, HSE06 gave a value for 7, and was 0.54 eV off on average (8% of the insulator's calculated gap), mostly too low. That missed our marks, but beat predicting no change between like cases. Against 36 measured valence offsets at insulators, HSE06 was 0.73 eV off on average (36% of their size), mostly too low. That missed our marks, but beat predicting no change between like cases. HSE06's isotropic hyperfine couplings were a median of 22% from 9 measured ones. That missed our marks, but beat predicting no change between like cases."], "members": [{"member": "Au", "HSE06": 1.22, "HISS": 1.53, "TASK": 1.09, "r²SCAN": 0.99}, {"member": "Pt", "HSE06": 1.34, "HISS": 1.59, "TASK": 1.24, "r²SCAN": 1.09}], "agreement": {"margin": 0.05, "HISS against HSE06": {"on_each_member's_sign": {"agree": 2, "disagree": 0}, "on_each_pair's_order": {"agree": 1, "disagree": 0}, "mean_difference": 0.28, "mean_absolute_difference_as_percent_of_the_mean_size": 21.9, "mean_absolute_difference_in_changes_between_members_as_percent_of_their_mean_size": 50.0}, "TASK against HSE06": {"on_each_member's_sign": {"agree": 2, "disagree": 0}, "on_each_pair's_order": {"agree": 1, "disagree": 0}, "mean_difference": -0.115, "mean_absolute_difference_as_percent_of_the_mean_size": 9.0, "mean_absolute_difference_in_changes_between_members_as_percent_of_their_mean_size": 25.0}, "r²SCAN against HSE06": {"on_each_member's_sign": {"agree": 2, "disagree": 0}, "on_each_pair's_order": {"agree": 1, "disagree": 0}, "mean_difference": -0.24, "mean_absolute_difference_as_percent_of_the_mean_size": 18.8, "mean_absolute_difference_in_changes_between_members_as_percent_of_their_mean_size": 16.7}}}]}